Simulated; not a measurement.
{"formula": "Zn3P2", "space_group": "P4_2/nmc", "property": "relaxed structure and ground state", "method": {"name": "r²SCAN-L", "program": "VASP 6.6.1", "in_general": "The crystal is relaxed with density functional theory in VASP, a plane-wave PAW code, using r²SCAN-L, a meta-GGA functional that takes the density's Laplacian in place of the orbitals' kinetic energy, with spin. DFT starts from a learned potential's guess (PET-MAD or PET-OMat) where that lies near the starting structure, and from the starting structure too where the guess goes far. A few collinear magnetic orders are tried wherever a moment survives, and the relaxation keeps the starting symmetry unless such an order lowers it. All this is at 0 K, for perfectly ordered crystals, without zero-point energy, spin–orbit coupling, a Hubbard U or long-range dispersion forces. VASP gives the energies, forces and stresses, and our own optimiser moves the atoms and the cell, with the stress corrected for the finite cutoff. With moments it converges badly in VASP at these settings. In our tests on 16 small magnets a tenth of its runs failed, and only four crystals had a result after four or more hours on 16 CPUs. Four elements that it doesn't take here converged in it to energies that seem too low by over 0.1 eV per atom, and a compound could do the same.", "caveats": ["In our tests this functional took one or more elements, which it isn't run on, to energies that seem too low by over 0.1 eV per atom. A compound could do the same."]}, "values": {"volume_Å3_per_atom": 18.44, "density_g_per_cm3": 4.65, "formation_energy_eV_per_atom": -0.251, "band_gap_eV": 0.58, "least_direct_gap_eV": 0.58, "magnetic_order": "none"}, "structure": {"origin_choice": 2, "cell": {"a": 8.062, "c": 11.348}, "sites": [["Zn", "8g", 0.25, 0.0361, 0.1362], ["Zn", "8g", 0.25, 0.5032, 0.4], ["Zn", "8g", 0.25, 0.5361, 0.8544], ["P", "4c", 0.75, 0.25, 0.0046], ["P", "4d", 0.25, 0.25, 0.4962], ["P", "8f", 0.0048, 0.9952, 0.25]], "relaxed_in": "r²SCAN-L", "starting_structure": "a measured one from the Crystallography Open Database", "before_relaxation": {"space_group": "P4_2/nmc", "origin_choice": 2, "cell": {"a": 8.078, "c": 11.397}, "sites": [["Zn", "8g", 0.25, 0.0325, 0.1334], ["Zn", "8g", 0.25, 0.5033, 0.3962], ["Zn", "8g", 0.25, 0.5324, 0.8568], ["P", "4c", 0.75, 0.25, 0.0029], ["P", "4d", 0.25, 0.25, 0.4943], ["P", "8f", 0.0043, 0.9957, 0.25]]}}, "measured": ["Measured at an unlisted temperature: a = 8.078 Å and c = 11.397 Å (Zhurnal Strukturnoi Khimii 45, 889, 2004; COD 1539991). The relaxed volume is 0.8% smaller. In the measured cell, the relaxed fractional coordinates put every atom within 0.05 Å of its measured place."], "notes_on_the_results": {"notes": ["Relaxed Zn₃P₂: space group P4_2/nmc, 40 atoms in the primitive cell, 18.44 Å³ per atom, 4.65 g/cm³", "Neighbours: Zn1 has 4 P (1 at 2.35, 2 at 2.38 and 1 at 2.81 Å) and 3 Zn (1 at 3.01 and 2 at 3.07 Å) [ZnP₄ tetrahedron, uneven bonds, angles 101 to 118°]. Zn2 has 4 P (1 at 2.31, 1 at 2.32 and 2 at 2.61 Å, the nearest two 121° apart) and 5 Zn (1 at 3.01, 2 at 3.07 and 2 at 3.12 Å) [ZnP₄ tetrahedron, uneven bonds, angles 99 to 121°]. Zn3 has 4 P (1 at 2.35, 2 at 2.39 and 1 at 2.81 Å) [ZnP₄ tetrahedron, uneven bonds, angles 100 to 118°]. P1 has 6 Zn (2 at 2.32, 2 at 2.35 and 2 at 2.81 Å). P2 has 6 Zn (2 at 2.31, 2 at 2.35 and 2 at 2.81 Å). P3 has 6 Zn (2 at 2.38, 2 at 2.39 and 2 at 2.61 Å).", "Formation energy: −0.251 eV per atom, from hcp Zn (space group P6_3/mmc) and black P (space group Cmce; measured enthalpies start from red P or else from white P, which lies higher).", "Magnetism: no moments survive from a start with parallel spins.", "Band gap (r²SCAN-L): 0.58 eV, direct, at Γ."]}, "run_times": {"this_calculation": ["The learned potential PET-MAD, first guess at the structure, which DFT may not use (40 atoms): 10 s on 4 vCPUs (AMD EPYC).", "VASP, r²SCAN-L single point, 3 runs (40 atoms): from 5.7 min (8 k-points, spin-polarised, light settings) to 15 min (32 k-points) on 16 vCPUs, summing to 34 min.", "The learned potential PET-OMat, finite-difference Hessian to precondition DFT's relaxation (40 atoms): 13 s on 4 vCPUs (Intel Xeon).", "VASP, r²SCAN-L relaxation (40 atoms, 18 k-points, 3 steps): 25 min on 16 vCPUs (AMD EPYC).", "VASP, r²SCAN-L single point with band energies (40 atoms, 36 k-points, bands at 45 k-points): 29 min on 16 vCPUs (AMD EPYC).", "Together these used 23 vCPU-hours."]}}